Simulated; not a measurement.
{"formula": "Y4GeTeS2", "space_group": "P2/m", "property": "orbital make-up of the electronic states", "method": {"name": "r²SCAN, with Löwdin's projections of the states", "program": "our DFT code", "known_error": "In our tests on 61 crystals, our DFT code and VASP agreed within 0.05 eV on a centre and 1 point on a share nine times in ten, but another choice of orbitals often changes a share by 10 to 60% of itself, and typically moves a centre by 0.1 eV, or by 0.3 for an early metal's d and 0.7 for a metal's p."}, "notes": ["Our DFT code projects the states on free atoms' orbitals, made orthogonal by Löwdin's method, and our own script averages over energy, so counts and shares are approximate.", "A shell's centre is the mean energy of the middle 80% of its filled states, over all its element's atoms, and its marks are the means around their 10% and 90% points. Its count includes its share of the bonds, so a formally empty shell has one too.", "Energies are from the Fermi level, and states are counted down to −17 eV. A shell may have gaps between its marks, so its centre is a mean and needn't be a level. Weight in a distant band can pull a mark far out, and the centre too.", "Densities of states are of both spins, and are converged to about 5%, except beside narrow peaks and in dips. Those at the Fermi level are averaged over about 0.1 eV, so beside a steep edge they take in its tail.", "The rest of the states lies in shells that aren't named, such as most elements' outer s, or in no orbital, as between the atoms. Most metals' empty p shells aren't projected on, so their neighbours' counts and shares take in part of that weight.", "The d shell of Y is wide enough to take in part of the neighbours' states, so its weight in the filled states and at the Fermi level can be too high.", "These states are calculated without spin–orbit coupling, which would split Te 5p."], "structure": {"cell": {"a": 7.039, "b": 4.083, "c": 7.179, "beta": 109.34}, "sites": [["Y", "2m", 0.2704, 0, 0.7778], ["Y", "2n", 0.2553, 0.5, 0.2352], ["Ge", "1a", 0, 0, 0], ["Te", "1f", 0, 0.5, 0.5], ["S", "1e", 0.5, 0.5, 0], ["S", "1g", 0.5, 0, 0.5]], "relaxed_in": "r²SCAN", "starting_structure": "a calculated one from the Alexandria database"}, "values": {"filled_shells": {"Y 4d": {"electrons_per_atom": 2.1, "centre_eV": null, "lower_mark_eV": null, "upper_mark_eV": -0.4}, "Ge 4s": {"electrons_per_atom": 1.3, "centre_eV": -8.47, "lower_mark_eV": -8.7, "upper_mark_eV": -7.3}, "Ge 4p": {"electrons_per_atom": 3.3, "centre_eV": -1.98, "lower_mark_eV": -3.4, "upper_mark_eV": -1.2}, "Te 5s": {"electrons_per_atom": 1.6, "centre_eV": -12.7, "lower_mark_eV": -12.9, "upper_mark_eV": -12.3}, "Te 5p": {"electrons_per_atom": 4.5, "centre_eV": -4.28, "lower_mark_eV": -5.6, "upper_mark_eV": -3.1}, "S 3p": {"electrons_per_atom": 4.7, "centre_eV": -5.17, "lower_mark_eV": -6.1, "upper_mark_eV": -3.9}}, "states_at_the_fermi_level_per_eV_per_atom": 0.32, "mean_states_per_eV_per_atom_in_ranges_from_the_fermi_level": {"−1.5 to 0 eV": 0.24, "−0.3 to 0 eV": 0.32, "0 to 0.3 eV": 0.33, "0 to 1.5 eV": 0.49}, "shares_at_the_fermi_level_percent": {"Y 4d": 81, "Ge 4p": 5, "S 3p": 4, "Te 5p": 3, "the rest": 7}, "states_at_the_fermi_level_per_eV_per_atom_of_its_element": {"Y 4d": 0.51, "Ge 4s": 0.003, "Ge 4p": 0.13, "Te 5s": 0.002, "Te 5p": 0.076, "S 3p": 0.054}}, "ground_state": {"method": "r²SCAN", "program": "our DFT code", "energy_above_hull_meV_per_atom": 58, "magnetic_order": "none"}, "notes_on_the_results": {"notes": ["Part of Y 4d lies far down, among the s bands, which pull its lower mark down to −9.5 eV, and can pull its centre too, which comes out at −3.43 eV, so neither is given as a value.", "Within 1.5 eV of the Fermi level the density of states, per eV and atom and averaged over about 0.1 eV, is highest (0.82) at the upper end of that range. Within 1.5 eV of the Fermi level it is lowest (0.13) at −0.95 eV."]}, "run_times": {"this_property": ["Our DFT code, r²SCAN single point with density of states (8 atoms, 324 k-points, 1,600-point k-mesh for the density of states): 23 s on 16 vCPUs (AMD EPYC)."]}}